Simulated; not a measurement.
{"fragment": "AlHCl", "formula": "AlHCl", "face": "RhAl(110)", "about": "Part of a network of reactions for the thermal atomic layer deposition of RhAl on itself. The slab was cut from the crystal at rev-vdW-DF2's lattice (a = 2.990 Å), and is 6.4 Å thick, with its lowest 50% of atoms held and Al and Rh outermost. In rev-vdW-DF2 it had the lowest surface energy of 8 endings of 5 low-index faces that aren't polar, each in its smallest cell, at chemical potentials midway between those of the film's equilibria with its two neighbouring solids. In rev-vdW-DF2's tests of this slab with Cl, CO and an adatom, a finer k-mesh than the energies' moved an energy of adsorption by up to 0.04 eV (2.3%), a wider cell (where the site was the same) by 0.009 eV (0.5%), and more held layers by 0.06 eV (3.7%), where the percentages are of those energies' mean size.", "method": "Plane-wave PAW DFT. rev-vdW-DF2 made the structures and vibrations, from starts that learned potentials proposed, and r²SCAN+rVV10, optB88-vdW and RPBE are single points on those structures. optB88-vdW is close kin to rev-vdW-DF2, so their agreement shows little, and RPBE has no dispersion, so it binds large fragments too weakly. A star marks what is adsorbed. Each fragment is alone in its cell on a clean face, where a film that grows is crowded and rough. Energies are electronic, with no zero-point energy unless they say so. The slab is Al32Rh32, with its lowest 32 atoms held, in a cell of 1.01 nm² by 22.5 Å, with a dipole correction. Its k-mesh is 2×2 shifted for structures and 3×3 for energies, which are extrapolated from a Gaussian smearing of 0.2 eV. Each energy had a search for lower electronic states. rev-vdW-DF2's also tested for a magnet, and the other methods have spin only where it found one. Free molecules and solids were relaxed in rev-vdW-DF2 too, in cells and meshes of their own, and each method has one cutoff for them and the slab. Atoms count as bonded within 1.22 times the sum of their covalent radii plus 0.1 Å, and hollows of different stacking aren't told apart. Wavenumbers are with the slab held still, so by the reduced mass the stretch of a bond to one of its atoms is too low, by up to about half where that atom is much the lighter.", "search": "The learned potential PET-MAD relaxed 40 starts, which were made by docking it at random sites. It then tried 16 changes to the lowest. Another learned potential relaxed 96 more starts. DFT relaxed 7 of the proposed structures.", "known_errors": ["Against 9 binding energies of H, O and small molecules on Ru, Rh and Ir, derived from measurements, the mean absolute error was 0.33 eV (29% of the mean size) in rev-vdW-DF2, 0.49 (43%) in r²SCAN+rVV10, 0.33 (29%) in optB88-vdW and 0.29 (25%) in RPBE. In rev-vdW-DF2, all of them were too strong. RPBE's error is mostly that of NH₃ and two alkanes, which it binds too weakly or not at all. In rev-vdW-DF2, 7 differences between them of over 0.2 eV (0.61 on average) were 25% off, and 100% had the right sign. So rev-vdW-DF2 missed our pass mark (0.2 eV and 25%, with differences under 50% off and 85% right in sign). Trends between faces are barely tested. No measured case had a halogen, a precursor or a large ligand, or was on Mo or a compound.", "In all 26 whole reactions that were checked against tabulated enthalpies (of metal halides, carbonyls and RuO₄), all four methods put the way from the gaseous precursor to the film too far uphill, by a mean 1.6 to 1.9 eV a molecule (47% to 57% of the mean size). Their spread doesn't show this error, and how it's shared among the steps is unknown.", "A random 75 early fragments were searched again, about three times as hard and from another seed. In rev-vdW-DF2 that found a state over 0.1 eV lower (3% of a mean formation energy) in 6 of them, by at most 0.8 eV. The larger ones among them had had about 50 to 65 starts on PET-MAD, where later ones have 112."], "first_starts_that_became_something_else_on_PET-MAD": {"AlCl* + H*": 27, "AlH* + Cl*": 3}, "formation_energy_eV": {"reaction": "Al(solid) + HCl(g) → AlHCl*", "rev-vdW-DF2": -2.99, "r²SCAN+rVV10": -3.27, "optB88-vdW": -3.06, "RPBE": -2.58, "range": "0.69 eV, 23% of their mean size (0.28 eV without RPBE)", "signs": "agree"}, "in_rev-vdW-DF2": {"bonded": "Al to 2 Al and 2 Rh; H to 1 Rh", "bonds_to_the_slab_Å": {"Al1–Rh(s)": [2.38, 2.47], "Al1–Al(s)": [2.92, 2.92], "H3–Rh(s)": [1.64]}, "own_bonds_Å": {"Al1–Cl2": 2.1}, "bader_charge_e": 0.81, "bader_charges_e": {"Al1": 1.86, "Cl2": -0.8, "H3": -0.26}, "work_function_eV": {"clean": 5.05, "with_it": 5.3}, "d_band_centre_of_the_bonded_atoms_when_clean_eV": -1.61, "largest_move_of_a_slab_atom_Å": 0.19, "wavenumbers_cm-1": "36 59 156 182 212 217 499 569 1764", "poses_and_their_eV_above_it_on_the_structures_mesh": [["Al to 2 Al and 2 Rh; H to 1 Rh", 0.0], ["Al to 2 Al and 2 Rh; H to 1 Al", 0.61], ["Al to 2 Al and 2 Rh; Cl to 1 Al", 0.64], ["Al to 1 Rh; Cl to 1 Rh", 0.82]], "structure_Å": "Al1 0.00 0.00 1.85; Cl2 0.00 0.00 3.95; H3 -1.18 -1.66 1.59; Al(s) -1.84 1.20 -0.07; Al(s) 1.75 -1.34 -0.07; Rh(s) 0.78 1.11 -0.11; Rh(s) -0.94 -1.33 0.00"}, "notes_on_the_results": {"doubts": ["It is 0.61 eV higher in rev-vdW-DF2 in the lowest pose found with no bond past the usual limit."]}, "run_times": ["a search for a fragment's poses with the learned potential PET-MAD (67 atoms): 93 s on 16 vCPUs (AMD EPYC).", "relaxations with a learned potential, and not DFT (67 atoms): 17 s on one shared H100.", "rev-vdW-DF2 relaxation of a slab, 8 runs (64 to 67 atoms): 21 to 59 s each on 16 vCPUs (AMD EPYC).", "rev-vdW-DF2 single point on a slab, with a search for lower electronic states, 3 runs (64 to 67 atoms): 12 to 238 s each on 16 vCPUs (AMD EPYC, Intel Xeon).", "r²SCAN+rVV10 single point on a slab, with a search for lower electronic states, 2 runs (64 to 67 atoms): 55 to 77 s each on 16 vCPUs (AMD EPYC).", "optB88-vdW single point on a slab, with a search for lower electronic states, 2 runs (64 to 67 atoms): 19 to 54 s each on 16 vCPUs (AMD EPYC).", "RPBE single point on a slab, with a search for lower electronic states, 2 runs (64 to 67 atoms): 16 to 27 s each on 16 vCPUs (AMD EPYC).", "rev-vdW-DF2 force constants of an adsorbate by finite differences in the DFT code (67 atoms): 218 s on 16 vCPUs (AMD EPYC)."]}